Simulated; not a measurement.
{"formula": "Ba2GaAsTe5", "space_group": "Cmc2_1", "property": "relaxed structure and formation energy", "method": {"name": "r²SCAN+rVV10", "program": "dft"}, "notes": ["A learned potential took the relaxation's first steps, and DFT finished it. No distortion of lower symmetry was looked for, except any that an order of spins or orbitals brings, so the crystal may be unstable against one.", "The values with spin–orbit coupling rest on a further run, with no atom moved. All the others leave it out.", "The hull is built from a list of measured and predicted phases of these elements, in the same method. Most of those were relaxed by a learned potential and then loosely by DFT, which in a few left the potential's cell as it was.", "A label such as Ba1 counts that element's sites, in the structure's order.", "The formation energy is relative to bcc Ba, α-Ga, grey As and trigonal Te.", "Without spin–orbit coupling, a narrow gap in r²SCAN+rVV10 of a compound of Sb, Te, Hg or Tl can be too wide as well as too narrow."], "structure": {"cell": {"a": 4.42, "b": 20.25, "c": 13.704}, "sites": [["Ba", "4a", 0, 0.1122, 0], ["Ba", "4a", 0, 0.1303, 0.3834], ["Ga", "4a", 0, 0.4325, 0.2433], ["As", "4a", 0, 0.2169, 0.6654], ["Te", "4a", 0, 0.0493, 0.6345], ["Te", "4a", 0, 0.2809, 0.0311], ["Te", "4a", 0, 0.3096, 0.3131], ["Te", "4a", 0, 0.3475, 0.6898], ["Te", "4a", 0, 0.5014, 0.4031]], "relaxed_in": "r²SCAN+rVV10", "before_relaxation": {"source": "a calculated one from the Alexandria database", "space_group": "Cmc2_1", "cell": {"a": 4.472, "b": 20.628, "c": 13.822}, "sites": [["Ba", "4a", 0, 0.1126, 0], ["Ba", "4a", 0, 0.1287, 0.3815], ["Ga", "4a", 0, 0.4315, 0.2402], ["As", "4a", 0, 0.2161, 0.663], ["Te", "4a", 0, 0.0514, 0.6304], ["Te", "4a", 0, 0.28, 0.0279], ["Te", "4a", 0, 0.3091, 0.3091], ["Te", "4a", 0, 0.3459, 0.6888], ["Te", "4a", 0, 0.5, 0.401]]}}, "values": {"formation_energy_eV_per_atom": -1.048, "energy_above_hull_meV_per_atom": 42, "cohesive_energy_eV_per_atom": 3.61, "band_gap_eV": 0.96, "gap_is_direct": false, "least_direct_gap_eV": 1.09, "density_g_per_cm3": 5.72, "volume_Å3_per_atom": 34.08, "magnetic_order": "none", "formation_energy_with_spin_orbit_eV_per_atom": -1.043, "band_gap_with_spin_orbit_eV": 0.86, "least_direct_gap_with_spin_orbit_eV": 0.86, "dimensions_of_bonding": 3, "is_polar": true, "nearest_neighbours_Å": {"Ga–Te": 2.6, "As–Te": 2.67, "Ba–Te": 3.43}, "neighbours": {"Ba1": "8 Te at 3.44 to 3.76 Å", "Ba2": "8 Te at 3.43 to 3.81 Å", "Ga": "4 Te (1 at 2.60, 1 at 2.67 and 2 at 2.69 Å) [GaTe₄ tetrahedron, angles 101 to 113°]", "As": "5 Te (1 at 2.67, 2 at 2.88 and 2 at 3.04 Å)", "Te1": "2 Ga at 2.69 Å (110° apart) and 2 Ba at 3.76 and 3.81 Å", "Te2": "2 As at 2.88 Å (100° apart) and 3 Ba (1 at 3.44 and 2 at 3.50 Å)", "Te3": "1 Ga at 2.67 Å, 2 As at 3.04 Å and 3 Ba (2 at 3.74 and 1 at 3.76 Å)", "Te4": "1 As at 2.67 Å and 4 Ba (2 at 3.48 and 2 at 3.51 Å)", "Te5": "1 Ga at 2.60 Å and 4 Ba (2 at 3.43 and 2 at 3.46 Å)"}, "shortest_distances_of_other_pairs_Å": {"Ba–As": 4.24}, "lowest_mixture_of_other_formulas": [{"formula": "BaTe2", "space_group": "I4/mcm", "share_of_atoms": 0.5, "formation_energy_eV_per_atom": -1.433, "structure_is_from": "the Materials Project"}, {"formula": "BaGa2Te4", "space_group": "P4/nbm", "share_of_atoms": 0.389, "formation_energy_eV_per_atom": -0.932, "structure_is_by_analogy": true}, {"formula": "As", "share_of_atoms": 0.111}], "energy_above_that_mixture_meV_per_atom": 30}, "notes_on_the_results": {"notes": ["The crystal lies 42 meV per atom above another structure of this formula, one built by analogy with a form of Ba₂GaAsSe₅, in space group Pnma. That structure has a formation energy of −1.090 eV per atom and 35.1 Å³ per atom, and is listed with 36 atoms in its primitive cell. On its own mesh of k-points, that structure's gap is 1.3 eV in r²SCAN+rVV10.", "No moments survive from a start with parallel spins.", "The band gap is indirect, from a point near k = (0.27, 0, 0) to Γ. The least direct gap lies at Γ. Here k is in the reciprocal axes of the conventional cell."], "on_the_method": {"known_error": "On compounds with a large volume per atom in our tests, it missed measured formation enthalpies by 0.06 eV per atom and volumes by 1.7% on average. Its competing phases and elements may have used any of our builds. Put on one zero, their energies agreed within 0.13 meV per atom in nine of ten, but about one magnetic run in fifty ended in another state."}}, "run_times": {"relaxation_and_ground_state": ["The learned potential PET-MAD, first guess at the structure, which DFT may not use (18 atoms): 17 s on 4 vCPUs (AMD EPYC).", "r²SCAN+rVV10 single point, 2 runs (18 atoms, 20 k-points): 15 s and 44 s (spin-polarised) on 4 vCPUs (AMD EPYC).", "r²SCAN+rVV10 single point (18 atoms, 81 k-points): 23 s on 16 vCPUs (Intel Xeon).", "r²SCAN+rVV10 relaxation (18 atoms, 40 k-points, 8 steps): 36 s on 16 vCPUs (Intel Xeon).", "r²SCAN+rVV10 single point with band energies, 2 runs (18 atoms, 81 k-points): 34 s (bands at 23 k-points) and 53 s (bands at 67 k-points) on 16 vCPUs (Intel Xeon).", "r²SCAN+rVV10+SOC single point with band energies (18 atoms, 20 k-points, bands at 11 k-points): 81 s on 16 vCPUs (Intel Xeon).", "Together these used 66 vCPU-minutes."]}}